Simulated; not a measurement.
{"conductor": "RhAl (CsCl type)", "space_group": "Pm-3m (221)", "shape": "a free-standing (110) film", "atoms_in_the_bare_cut's_repeat": "Al3Rh3", "cover_on_the_upper_face": "F", "nominal_thickness_nm_at_r²SCAN's_lattice": 0.63, "series": ["The (110) films of RhAl (CsCl type), with F on the upper face", "Covers on the 0.63 nm (110) film of RhAl (CsCl type)"], "about": "The ballistic conductance counts the channels that are open along the current, with the atoms at rest. It's the most that this perfect periodic structure could pass, with ideal contacts, and isn't a resistivity: a real line conducts far less once it's longer than a mean free path, and roughness can scatter its surface's states most.", "method": "Plane-wave PAW DFT in VASP, in r²SCAN, PBEsol and RPBE, at 450 eV, with the datasets F, Al and Rh_pv, about 13 Å of vacuum and no dipole correction. The structure is r²SCAN's, and in PBEsol and RPBE it's scaled evenly to that method's own bulk volume, without being relaxed again. The self-consistent run, which gives the work function, has a Gaussian smearing of 0.06 eV, and k-points that span 60 Å or more. In its fixed potential we took the bands and their slopes at 476 k-points in r²SCAN, on a mesh that is 2 times as fine near the Fermi level. Our own script then continued each level linearly across its cell of that mesh, found the chemical potential at 300 K, and averaged the number of open channels over the electrons' energies. The bulk's values are calculated likewise, along the same direction. The nominal thickness is that of a layer that holds the conductor's atoms at the bulk's mean volume for an atom. The adsorption energy is over the bare film and half of a molecule of F2, at 0 K and with no zero-point energy, so a negative one binds. 1 fΩ m² is 10⁻¹⁵ Ω m², and one quantum is 77.5 µS.", "structure_found_by": "It's a flat cut through the crystal. It keeps r²SCAN's bulk lattice along its plane, in the shortest repeat. PBEsol relaxed all its atoms, both as cut and from a shaken start with no symmetry. The shaken one ended no lower, to within 4 meV, so r²SCAN then relaxed the other. Longer repeats and other packings weren't searched, so it needn't be the lowest form, and a real film might reconstruct or break up. One F atom in each repeat was then set on the upper face at 6 places in turn, and the whole film was shaken and relaxed in PBEsol. Those ended up to 0.12 eV apart, and r²SCAN relaxed the lowest, in any symmetry that it nearly had and that cost it no energy. It did the same for the next that was over 0.02 eV higher, and this is the lower of the two. Other coverages, other orders and starts beneath the face weren't tried. The cover has one atom in each repeat of the bare film, or 8.0 per nm². It's perfectly ordered, so it changes the bands but scatters nothing. Its atoms lie 3.0 Å apart, in rows that are 4.2 Å apart and run at 0° to [001] and 90° to [1-10]. r²SCAN's relaxation has 0.1 eV of smearing, and k-points that span 40 Å or more. With those it also tried a start with parallel moments and one with mixed signs. No moment of 0.1 μB stayed that lowers the cell by 3 meV, so the final runs start with no spin.", "tests": "Our sums gave free electrons' exact conductance within 1% in one, two and three dimensions, but they can miscount at a node or a small gap, usually upwards, unless the mesh there is very fine. Several metals' bulk conductances are within about 1% of those that a second code, our DFT code, gave by another method, and CoSi's and CuAl2's within 3%. A finer mesh moved most tested bulks' by at most about 1%. In seven films, of Cu, Ru, Mo, NiAl, MoP, CoSi and NbAs, a cutoff of 600 eV, 5 Å more vacuum, denser k-points or a finer mesh for the bands moved r²SCAN's conductance by at most 1.1%, its excess energy by 0.4% and its work function by 0.03 eV (0.7%). ", "lab_check": "The conductance hasn't been checked against measurements. The work functions missed our check, on 24 clean faces of ten elements, in films of 1.5 nm or more, against Derry, Kern and Worth's recommended values (as arXiv:1902.07811 quotes them). On average r²SCAN's were 0.28 eV (5.9%) off, PBEsol's 0.20 eV (4.2%) and RPBE's 0.41 eV (8.7%), mostly too low, where our mark was 5%. Their changes between faces were 38 to 43% off, against a mark of 35%, though about 89% had the right sign.", "results": {"r²SCAN": {"ballistic_conductance_along": {"[001]": {"in_quanta_of_2e2_over_h_per_nm_of_width": 5.17, "per_area_of_the_cross_section_per_fOhm_m2": 0.634, "the_bulk's_per_fOhm_m2": 0.469, "over_the_bulk's": 1.35, "over_the_bare_film's": 0.763, "quanta_with_the_chemical_potential_shifted_by_eV": {"-0.2": 5.81, "-0.1": 5.26, "+0.1": 5.29, "+0.2": 5.39}, "conductivity_over_the_bulk's_if_all_states_had_one_lifetime": 1.12}, "[1-10]": {"in_quanta_of_2e2_over_h_per_nm_of_width": 3.04, "per_area_of_the_cross_section_per_fOhm_m2": 0.373, "the_bulk's_per_fOhm_m2": 0.412, "over_the_bulk's": 0.907, "over_the_bare_film's": 0.575, "quanta_with_the_chemical_potential_shifted_by_eV": {"-0.2": 3.31, "-0.1": 3.0, "+0.1": 3.08, "+0.2": 2.89}, "conductivity_over_the_bulk's_if_all_states_had_one_lifetime": 0.696}}, "density_of_states_at_the_chemical_potential_per_eV_and_atom_of_the_conductor": 0.292, "the_bulk's_density_of_states": 0.217, "mean_of_the_two_faces'_work_functions_eV": 5.8, "adsorption_energy_eV_per_atom": -3.74}, "PBEsol": {"lengths_scaled_by": 0.9982, "ballistic_conductance_along": {"[001]": {"in_quanta_of_2e2_over_h_per_nm_of_width": 5.38, "per_area_of_the_cross_section_per_fOhm_m2": 0.662, "the_bulk's_per_fOhm_m2": 0.482, "over_the_bulk's": 1.37, "over_the_bare_film's": 0.784, "quanta_with_the_chemical_potential_shifted_by_eV": {"-0.2": 6.34, "-0.1": 5.71, "+0.1": 5.67, "+0.2": 5.37}, "conductivity_over_the_bulk's_if_all_states_had_one_lifetime": 1.06}, "[1-10]": {"in_quanta_of_2e2_over_h_per_nm_of_width": 3.08, "per_area_of_the_cross_section_per_fOhm_m2": 0.378, "the_bulk's_per_fOhm_m2": 0.423, "over_the_bulk's": 0.895, "over_the_bare_film's": 0.563, "quanta_with_the_chemical_potential_shifted_by_eV": {"-0.2": 3.56, "-0.1": 3.06, "+0.1": 3.0, "+0.2": 2.8}, "conductivity_over_the_bulk's_if_all_states_had_one_lifetime": 0.65}}, "density_of_states_at_the_chemical_potential_per_eV_and_atom_of_the_conductor": 0.351, "the_bulk's_density_of_states": 0.233, "mean_of_the_two_faces'_work_functions_eV": 5.79, "adsorption_energy_eV_per_atom": -3.46}, "RPBE": {"lengths_scaled_by": 1.0138, "ballistic_conductance_along": {"[001]": {"in_quanta_of_2e2_over_h_per_nm_of_width": 5.13, "per_area_of_the_cross_section_per_fOhm_m2": 0.621, "the_bulk's_per_fOhm_m2": 0.479, "over_the_bulk's": 1.3, "over_the_bare_film's": 0.782, "quanta_with_the_chemical_potential_shifted_by_eV": {"-0.2": 5.81, "-0.1": 5.41, "+0.1": 5.27, "+0.2": 4.99}, "conductivity_over_the_bulk's_if_all_states_had_one_lifetime": 0.993}, "[1-10]": {"in_quanta_of_2e2_over_h_per_nm_of_width": 3.0, "per_area_of_the_cross_section_per_fOhm_m2": 0.363, "the_bulk's_per_fOhm_m2": 0.42, "over_the_bulk's": 0.865, "over_the_bare_film's": 0.548, "quanta_with_the_chemical_potential_shifted_by_eV": {"-0.2": 3.4, "-0.1": 2.97, "+0.1": 2.98, "+0.2": 2.81}, "conductivity_over_the_bulk's_if_all_states_had_one_lifetime": 0.641}}, "density_of_states_at_the_chemical_potential_per_eV_and_atom_of_the_conductor": 0.357, "the_bulk's_density_of_states": 0.254, "mean_of_the_two_faces'_work_functions_eV": 5.61, "adsorption_energy_eV_per_atom": -3.33}}, "agreement_on_the_conductance_per_area": {"[001]": {"range_across_methods_as_percent_of_their_mean": 6, "it_is": "above the bulk's in every method"}, "[1-10]": {"range_across_methods_as_percent_of_their_mean": 4, "it_is": "below the bulk's in every method"}}, "inside_the_film": {"about": "In r²SCAN. The shares of the conductance along [001] weigh each state by its projections on the atoms' spheres, which favour d orbitals.", "layers": 3, "spacings_of_the_top_layers_in_the_bulk_and_here_A": [[2.105, 2.085], [2.105, 2.066]], "the_cover": {"atoms_per_nm2": 8.0, "height_over_the_conductor's_highest_atom_A": 1.5, "bonds_within_1.25_times_its_shortest_A": {"Al": [1.7]}, "percent_of_the_conductance": 2.5}, "percent_of_the_conductance_by_layer_from_the_top": [["AlRh", 40.2], ["AlRh", 27.0], ["AlRh", 30.3]]}, "structure_in_r²SCAN": {"repeat_A": [[2.9774, 0.0, 0.0], [0.0, 4.2107, 0.0]], "currents'_directions": {"[001]": [1.0, 0.0, 0.0], "[1-10]": [0.0, 1.0, 0.0]}, "atoms_A": [["Al", 1.495, 1.942, 7.418], ["Rh", 0.006, -0.155, 7.439], ["Al", 1.495, -0.189, 9.46], ["Rh", 0.006, 1.916, 9.528], ["Al", 1.495, 1.957, 11.738], ["Rh", 0.006, -0.272, 11.42], ["F", 1.495, 1.166, 13.238]]}, "run_times": ["r²SCAN relaxation of a bulk crystal, in VASP, 2 runs (2 atoms): 19 to 41 s each on 16 vCPUs (AMD EPYC, Intel Xeon).", "r²SCAN bands of a bulk crystal, in VASP (2 atoms): 330 s on 16 vCPUs (AMD EPYC).", "PBEsol relaxation of a bulk crystal, in VASP, 2 runs (2 atoms): 8 to 13 s each on 16 vCPUs (AMD EPYC).", "PBEsol bands of a bulk crystal, in VASP (2 atoms): 99 s on 16 vCPUs (AMD EPYC).", "RPBE relaxation of a bulk crystal, in VASP, 2 runs (2 atoms): 7 to 17 s each on 16 vCPUs (Intel Xeon).", "RPBE bands of a bulk crystal, in VASP (2 atoms): 109 s on 16 vCPUs (AMD EPYC).", "PBEsol relaxation of a film, in VASP, 10 runs (6 to 7 atoms): 28 to 1,094 s each on 16 vCPUs (AMD EPYC, Intel Xeon).", "r²SCAN relaxation of a film, in VASP, 3 runs (6 to 7 atoms): 151 to 271 s each on 16 vCPUs (AMD EPYC, Intel Xeon).", "r²SCAN single point of a film, in VASP, 7 runs (6 to 7 atoms): 124 to 380 s each on 16 vCPUs (AMD EPYC, Intel Xeon).", "r²SCAN bands of a film, in VASP, 2 runs (6 to 7 atoms): 1,003 to 1,620 s each on 16 vCPUs (AMD EPYC, Intel Xeon).", "r²SCAN single point of a bulk crystal, in VASP (2 atoms): 133 s on 16 vCPUs (Intel Xeon).", "PBEsol bands of a film, in VASP, 2 runs (6 to 7 atoms): 495 to 560 s each on 16 vCPUs (AMD EPYC, Intel Xeon).", "PBEsol single point of a bulk crystal, in VASP (2 atoms): 116 s on 16 vCPUs (Intel Xeon).", "RPBE bands of a film, in VASP, 2 runs (6 to 7 atoms): 509 to 649 s each on 16 vCPUs (Intel Xeon).", "RPBE single point of a bulk crystal, in VASP (2 atoms): 53 s on 16 vCPUs (Intel Xeon).", "r²SCAN relaxation of a molecule, in VASP, 2 runs (2 atoms): 22 to 31 s each on 16 vCPUs (AMD EPYC).", "r²SCAN single point of a molecule, in VASP (2 atoms): 42 s on 16 vCPUs (AMD EPYC).", "PBEsol single point of a film, in VASP (6 atoms): 66 s on 16 vCPUs (AMD EPYC).", "PBEsol relaxation of a molecule, in VASP, 2 runs (2 atoms): 6 to 47 s each on 16 vCPUs (AMD EPYC).", "PBEsol single point of a molecule, in VASP (2 atoms): 12 s on 16 vCPUs (AMD EPYC).", "RPBE single point of a film, in VASP (6 atoms): 90 s on 16 vCPUs (AMD EPYC).", "RPBE relaxation of a molecule, in VASP, 2 runs (2 atoms): 8 to 17 s each on 16 vCPUs (AMD EPYC).", "RPBE single point of a molecule, in VASP (2 atoms): 12 s on 16 vCPUs (AMD EPYC)."]}